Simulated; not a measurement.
{"formula": "YNiPb", "space_group": "Pnma", "property": "surface energy and work function", "of": {"face": "(0 0 1)", "termination": "Y, with NiPb at 0.93 Å beneath it as cut"}, "method": {"name": "r²SCAN on a slab", "program": "dft", "known_error": "In our r²SCAN tests, work functions were 0.2 eV too low on average and up to 0.7 (37 faces of 16 crystals), and five elements' mean surface energies within 21% of measurement; compounds' are untested."}, "notes": ["The slab has no spin, so any moment that Ni would take up at the face is left out.", "The surface stress is rough: in our test on one face of a metal, it went from 0.8 to 1.9 N/m with the mesh and the thickness.", "The cut breaks 18.4 Y–Ni (3.12 to 3.32 Å), 18.4 Y–Pb (3.15 to 3.24 Å), 6.1 Ni–Pb (2.66 Å) and 6.1 Y–Y (3.67 Å) bonds per nm², for the two new faces together.", "The slab is bare and stoichiometric. A learned potential (PET-OMat) chose its cut and starting positions, from which r²SCAN relaxed it. A reconstruction may have been missed, and no other thickness was tried.", "The values leave out spin–orbit coupling."], "caution": "The crystal's structure or ground state is in some doubt; see the notes after the results.", "structure": {"cell": {"a": 7.201, "b": 4.528, "c": 7.762}, "sites": [["Y", "4c", 0.0123, 0.25, 0.2052], ["Ni", "4c", 0.2966, 0.25, 0.9172], ["Pb", "4c", 0.1934, 0.25, 0.588]], "relaxed_in": "r²SCAN", "starting_structure": "a calculated one from the Open Quantum Materials Database", "slab": {"atoms": 24, "thickness_A": 15.5, "surface_cell": {"a": 4.53, "b": 7.2, "gamma": 90.0}}}, "values": {"surface_energy_J_per_m2": 1.33, "work_function_eV": 3.17, "tensile_surface_stress_averaged_over_directions_N_per_m": 1.6, "outer_atoms_move_out_from_slab_middle_A": {"Y": -0.36}}, "ground_state": {"method": "r²SCAN", "program": "dft", "energy_above_hull_meV_per_atom": 0, "magnetic_order": "none"}, "notes_on_the_results": {"notes": ["The remaining notes are on the crystal's structure and ground state.", "Learned potentials relaxed some other structures of this formula and put them higher, and DFT didn't calculate them, so one may still be lower."]}, "run_times": {"this_property": ["The learned potential PET-OMat, first guess at the structure, which DFT may not use (12 atoms): 9 s on 4 vCPUs (AMD EPYC).", "The learned potential PET-OMat, screening and relaxations of candidate slabs, 3 runs (at most 112 atoms): from 52 s (1 face) to 5.0 min (13 faces) on 16 vCPUs (AMD EPYC), summing to 6.8 min.", "r²SCAN relaxation in a fixed cell, 3 runs (24 atoms, cell with vacuum): from 30 s (32 k-points, 5 steps) to 45 s (40 k-points, 6 steps) on 16 vCPUs, summing to 1.8 min.", "r²SCAN single point, 6 runs: from 16 s (12 atoms, 756 k-points) to 50 s (24 atoms, 96 k-points, cell with vacuum) on 16 vCPUs (AMD EPYC), summing to 2.7 min.", "Together these used 3.0 vCPU-hours.", "These runs were for 3 cuts of its faces together."]}}